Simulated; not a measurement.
{"formula": "Bi(CO3)F", "space_group": "P-62m", "property": "Seebeck coefficient against doping and temperature", "of": {"carriers": "holes"}, "method": {"name": "Boltzmann equation at a constant relaxation time, on r²SCAN's bands with spin–orbit coupling", "program": "The DFT code and BoltzTraP2 26.3.1", "known_error": "In our only tests with gaps over 1 eV in r²SCAN, on three oxides and TiCoSb, whose gaps reach 2.2 eV, it fell short of all 14 measured coefficients, typically by a third."}, "notes": ["BoltzTraP2 interpolated the bands from 73 k-points that symmetry leaves distinct, and misses further points near the edges by about 1 meV.", "Each mass is that of one parabolic band with as many holes and the same conductivity or Seebeck coefficient.", "While one sign of carrier conducts, the coefficient depends on how the relaxation time changes with energy, and not on its length. The second set of values has scattering in proportion to the density of states, which in doped crystals missed measurements by more, nearly always falling short, and sometimes had the wrong sign.", "Doping only moves the Fermi level in the static crystal's bands, which is crude at 10²¹ per cm³. Phonon drag and polarons are left out, and whether the crystal can be so doped or so heated isn't calculated.", "The remaining notes are on the crystal's structure and ground state.", "With spin–orbit coupling a gap in r²SCAN is usually too narrow, so it needn't be nearer the real one than the gap without."], "caution": "Some of these results are doubtful; see the notes after them.", "values": {"net_doping_per_cm3": [1e+18, 1e+19, 1e+20, 1e+21], "seebeck_coefficient_microvolt_per_K": {"300 K": [773, 574, 376, 177], "600 K": [824, 625, 427, 227], "900 K": [847, 649, 450, 250]}, "seebeck_coefficient_with_scattering_by_density_of_states_microvolt_per_K": {"300 K": [771, 572, 374, 174], "600 K": [817, 619, 420, 220], "900 K": [841, 642, 444, 244]}, "seebeck_coefficient_by_axis_microvolt_per_K": {"a": {"300 K": [762, 564, 366, 170], "600 K": [824, 626, 427, 230], "900 K": [862, 663, 465, 268]}, "c": {"300 K": [773, 575, 376, 178], "600 K": [824, 625, 427, 227], "900 K": [846, 648, 449, 249]}}, "conductivity_over_relaxation_time_1e18_per_ohm_m_s": {"300 K": [0.0078, 0.078, 0.78, 7.6], "600 K": [0.007, 0.07, 0.7, 6.9], "900 K": [0.0061, 0.061, 0.61, 6.0]}, "conductivity_over_relaxation_time_by_axis_1e18_per_ohm_m_s": {"a": {"300 K": [0.00072, 0.0072, 0.072, 0.68], "600 K": [0.00061, 0.0061, 0.061, 0.59], "900 K": [0.00056, 0.0056, 0.055, 0.54]}, "c": {"300 K": [0.022, 0.22, 2.2, 22], "600 K": [0.02, 0.2, 2.0, 19], "900 K": [0.017, 0.17, 1.7, 17]}}, "fermi_level_below_the_valence_band_top_eV": {"300 K": [-0.18, -0.12, -0.06, 0.01], "600 K": [-0.4, -0.28, -0.16, -0.03], "900 K": [-0.64, -0.46, -0.28, -0.09]}, "conductivity_mass_in_electron_masses": {"300 K": [3.6, 3.6, 3.6, 3.7], "600 K": [4.0, 4.0, 4.0, 4.1], "900 K": [4.6, 4.6, 4.6, 4.7]}, "seebeck_mass_in_electron_masses": {"300 K": [8.7, 8.7, 8.6, 7.8], "600 K": [6.4, 6.4, 6.4, 6.1], "900 K": [5.2, 5.2, 5.1, 4.9]}, "highest_power_factor_over_relaxation_time_1e10_W_per_m_K2_s": {"300 K": 24, "600 K": 35, "900 K": 37}, "doping_at_that_power_factor_per_cm3": {"300 K": 1e+21, "600 K": 1e+21, "900 K": 1e+21}, "seebeck_coefficient_at_that_power_factor_microvolt_per_K": {"300 K": 177, "600 K": 227, "900 K": 250}, "gap_of_these_bands_eV": 3.02}, "structure": {"cell": {"a": 7.118, "c": 4.836}, "sites": [["Bi", "3f", 0.3235, 0, 0], ["C", "3g", 0.6077, 0, 0.5], ["O", "3g", 0.4258, 0, 0.5], ["O", "6i", 0.6931, 0, 0.2677], ["F", "1a", 0, 0, 0], ["F", "2c", "1/3", "2/3", 0]], "relaxed_in": "r²SCAN", "starting_structure": "a guess, made by putting other elements into another crystal's structure, and relaxing or resizing it with learned potentials"}, "ground_state": {"method": "r²SCAN", "program": "dft", "energy_above_hull_meV_per_atom": 13, "magnetic_order": "none"}, "notes_on_the_results": {"notes": ["The bands have a gap of 3.02 eV, against a gap of 3.83 eV without spin–orbit coupling.", "Within 0.3 eV of their top, the valence bands have maxima at M (one valley), at Γ (one valley, 0.01 eV lower), at K (2 valleys, 0.08 eV lower) and at A (one valley, in one spin–orbit branch, 0.25 eV lower). Valleys with a barrier of under 15 meV between them count as one. Where the coupling parts the spins, a valley that is named for a point may lie beside it.", "The values without an axis are for grains of all orientations side by side. It can conduct under 5% as well in the plane of a and b as it does at best, so the coefficient there is of little use.", "The highest power factor is sought among the dopings of 10¹⁷ to 10²¹ per cm³ that give the coefficient the carriers' own sign, and leave the Fermi level within 0.5 eV of the gap. At 300, 600 and 900 K it is still rising at one of those limits.", "The remaining notes are on the crystal's structure and ground state.", "Without spin–orbit coupling, a wide gap in r²SCAN of an oxide of Bi is typically within about 10% of the measured edge of absorption."]}, "run_times": {"this_property": ["r²SCAN+SOC single point with band energies, 2 runs (18 atoms, 80 k-points): 32 s (bands at 30 k-points) and 34 s (bands at 71 k-points) on 16 vCPUs.", "BoltzTraP2, band interpolation and Boltzmann transport (18 atoms, 20 bands, 73 irreducible k-points): 5 s on 4 vCPUs (AMD EPYC).", "BoltzTraP2, band interpolation and search for valleys (18 atoms, 20 bands, 73 irreducible k-points): 2 s on 4 vCPUs (AMD EPYC).", "Together these used 18 vCPU-minutes."]}}